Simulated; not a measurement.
{"formula": "CsNbS3", "space_group": "P2_1/m", "property": "band gap", "method": {"name": "HSE06, without phonons or spin–orbit coupling, but for the values that name the coupling", "program": "dft", "known_error": "In our tests on 150 semiconductors to which it gave 1 to 4 eV, HSE06 missed the measured gap by 0.3 eV on average, and was up to about 1 eV too narrow in ionic ones."}, "notes": ["HSE06's band edges were sought on its k-mesh, at points where the ground state's bands lie at or near their edges, and where its own levels pointed to a narrower gap. So a place that symmetry doesn't fix is usually taken from those bands, and is only rough.", "Coordinates of k are in the reciprocal axes of the conventional cell."], "caution": "The crystal's structure or ground state is in some doubt; see the notes after the results.", "structure": {"cell": {"a": 6.589, "b": 6.617, "c": 6.65, "beta": 96.84}, "sites": [["Cs", "2e", 0.1318, 0.25, 0.3477], ["Nb", "2e", 0.5817, 0.25, 0.9464], ["S", "2e", 0.8828, 0.25, 0.8329], ["S", "4f", 0.3895, 0.5105, 0.7652]], "relaxed_in": "r²SCAN+rVV10", "starting_structure": "a calculated one from the Open Quantum Materials Database"}, "values": {"band_gap_eV": 1.46, "gap_type": "indirect", "valence_top_at": "near k = (0.37, 0, −0.46)", "conduction_bottom_at": "zone-boundary point k = (0, 0, 0.5)", "least_direct_gap_eV": 1.53, "least_direct_gap_at": "near k = (0.29, 0, 0.46)", "band_gap_with_spin_orbit_eV": 1.46}, "ground_state": {"method": "r²SCAN+rVV10", "program": "dft", "energy_above_hull_meV_per_atom": 8, "band_gap_eV": 0.93, "magnetic_order": "none"}, "notes_on_the_results": {"notes": ["Spin–orbit coupling doesn't change the gap in r²SCAN on this structure, and so is taken not to change HSE06's.", "The remaining notes are on the crystal's structure and ground state.", "The crystal's relaxation moved far from the starting structure.", "The crystal lies 8 meV per atom above another structure of this formula, one from Alexandria in space group Pnma."]}, "run_times": {"this_property": ["HSE06 single point with band energies (10 atoms, 54 k-points, bands at 5 k-points): 42 s on 16 vCPUs (Intel Xeon).", "r²SCAN single point, 2 runs (10 atoms): 15 s (36 k-points) and 18 s (150 k-points) on 4 vCPUs (Intel Xeon).", "r²SCAN single point with band energies (10 atoms, 90 k-points, bands at 122 k-points): 11 s on 16 vCPUs (Intel Xeon).", "r²SCAN single point with band energies, 2 runs (10 atoms, 90 k-points): 23 s (bands at 35 k-points) and 31 s (bands at 20 k-points) on 4 vCPUs (Intel Xeon).", "r²SCAN+SOC single point with band energies (10 atoms, 48 k-points, with a search for the band edges over many further k-points): 11 s on 16 vCPUs (Intel Xeon).", "Together these used 23 vCPU-minutes.", "Of these, the runs added for a study of the band edges with spin–orbit coupling (methods run: r²SCAN, r²SCAN+SOC) used 12 vCPU-minutes.", "A calculation may also rest on runs that weren't added for it."]}}